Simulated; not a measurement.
{"formula": "AmTaO2N", "space_group": "Ama2", "property": "orbital make-up of the electronic states", "method": {"name": "r²SCAN, with Löwdin's projections of the states", "program": "our DFT code", "known_error": "In our tests on 61 crystals, our DFT code and VASP agreed within 0.05 eV on a centre and 1 point on a share nine times in ten, but another choice of orbitals often changes a share by 10 to 60% of itself, and typically moves a centre by 0.1 eV, or by 0.3 for an early metal's d and 0.7 for a metal's p."}, "notes": ["Our DFT code projects the states on free atoms' orbitals, made orthogonal by Löwdin's method, and our own script averages over energy, so counts and shares are approximate.", "A shell's centre is the mean energy of the middle 80% of its filled states, over all its element's atoms, and its marks are the means around their 10% and 90% points. Its count includes its share of the bonds, so a formally empty shell has one too.", "What a shell has below the lowest energy that is counted, as in the 2s bands of N, O and F, is left out, so its count can be short.", "Energies are from the Fermi level, and states are counted down to −12 eV. A shell may have gaps between its marks, so its centre is a mean and needn't be a level. Weight in a distant band can pull a mark far out, and the centre too.", "In reality the 5f states of Am are much changed by spin–orbit coupling and by correlation, which are left out, so their figures are only a rough guide.", "Densities of states are of both spins, and are converged to about 5%, except beside narrow peaks and in dips. Those at the Fermi level are averaged over about 0.1 eV, so beside a steep edge they take in its tail.", "The rest of the states lies in shells that aren't named, such as most elements' outer s, or in no orbital, as between the atoms. Most metals' empty p shells aren't projected on, so their neighbours' counts and shares take in part of that weight.", "The d shell of Am is wide enough to take in part of the neighbours' states, so its weight in the filled states and at the Fermi level can be too high.", "These states are calculated without spin–orbit coupling, which would split Ta 5d.", "The remaining notes are on the crystal's structure and ground state.", "Nearly all the compounds of Am from which the hull is built are copies of like elements' compounds, so a missing competing phase is likelier than usual.", "A partly filled 5f shell has several states in r²SCAN, and a calculation can end in one that is up to 0.1 eV per atom above the lowest, with another gap and another ranking of the magnetic orders. In our tests, r²SCAN's volumes for metals with moments on americium ran from 4 to 15% too large. In our tests against measurement, r²SCAN bound trivalent americium too weakly, by about 0.8 eV for each Am atom, and tetravalent by 0.4. So it can make americium divalent where it really isn't.", "The ground state's moments on americium are the spins alone, without the orbital moments that spin–orbit coupling brings. In trivalent americium, the usual kind, the orbital moment cancels the spin, so americium may really have no moment.", "DFT can miss strong correlation in the 5f bands of americium, so the real states at the Fermi level may be quite different.", "Without a U, r²SCAN can turn an insulating oxide or halide with moments into a metal.", "r²SCAN can give a metal moments that are too large, or that the real one lacks, and can choose the wrong order."], "values": {"filled_shells": {"Am 6d": {"electrons_per_atom": 1.0, "centre_eV": -5.38, "lower_mark_eV": -7.5, "upper_mark_eV": -2.3}, "Am 5f": {"electrons_per_atom": 6.7, "centre_eV": -0.35, "lower_mark_eV": -0.9, "upper_mark_eV": -0.2}, "Ta 5d": {"electrons_per_atom": 2.6, "centre_eV": -5.87, "lower_mark_eV": -7.8, "upper_mark_eV": -1.6}, "O 2p": {"electrons_per_atom": 4.9, "centre_eV": -5.77, "lower_mark_eV": -7.7, "upper_mark_eV": -3.7}, "N 2p": {"electrons_per_atom": 4.0, "centre_eV": -4.36, "lower_mark_eV": -6.7, "upper_mark_eV": -3.0}}, "states_at_the_fermi_level_per_eV_per_atom": null, "mean_states_per_eV_per_atom_in_ranges_from_the_fermi_level": {"−1.5 to 0 eV": 0.93, "−0.3 to 0 eV": 1.47, "0 to 0.3 eV": 0.069, "0 to 1.5 eV": 0.25}, "shares_at_the_fermi_level_percent": {"Am 5f": 83, "Ta 5d": 7, "O 2p": 4, "N 2p": 3, "Am 6d": 3, "the rest": 1}, "states_at_the_fermi_level_per_eV_per_atom_of_its_element": null}, "structure": {"cell": {"a": 7.979, "b": 8.186, "c": 7.892}, "sites": [["Am", "4b", 0.25, 0.0023, 0.0075], ["Am", "4b", 0.25, 0.0052, 0.5], ["Ta", "8c", 0.0086, 0.2567, 0.755], ["O", "4a", 0, 0, 0.771], ["O", "4b", 0.25, 0.2585, 0.3138], ["O", "8c", 0.0549, 0.2589, 0.0091], ["N", "4a", 0, 0, 0.2511], ["N", "4b", 0.25, 0.2446, 0.7056]], "relaxed_in": "r²SCAN", "starting_structure": "a guess, made by putting other elements into another crystal's structure, with its cell estimated from like compounds, by learned potentials and a fit to DFT's volumes"}, "ground_state": {"method": "r²SCAN", "program": "our DFT code", "energy_above_hull_meV_per_atom": 13, "magnetic_order": "antiferromagnetic"}, "notes_on_the_results": {"notes": ["No value is given for the states at the Fermi level, since the states vary too steeply with energy there for an average to describe them.", "Within 1.5 eV of the Fermi level the density of states, per eV and atom and averaged over about 0.1 eV, is highest (4.57) at −0.35 eV. It stays above half of that from −0.47 to −0.23 eV. Unaveraged, it is under 0.002, as in a gap or a very light band, from about −2.25 to −0.90 eV."]}, "run_times": {"this_property": ["Our DFT code, r²SCAN single point with density of states (20 atoms, 180 k-points, 1,296-point k-mesh for the density of states, spin-polarised): 8.9 min on 16 vCPUs (Intel Xeon)."]}}